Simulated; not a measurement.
{"formula": "Ni4IrPt5", "space_group": "P4/mmm", "property": "optical response and colour of a metal", "method": {"name": "r²SCAN", "program": "dft", "known_error": "In our tests on 21 metals, its reflectance near 633 nm missed the measured one by 4 percentage points in the median, but by 19 to 28 in copper, TiN and AuAl₂, and in an earlier test by 38 in VN."}, "notes": ["The spectrum is that of independent particles, without local fields or spin–orbit coupling. The free electrons' damping isn't calculated, but taken as 0.1 eV. The transitions between bands are smeared by 0.1 eV, and their lifetimes, which would smooth peaks and dips, are left out.", "A reflectance is a flat surface's at normal incidence, and the colour is that of its mirror reflection in daylight. They and ε are means over polarisations. The film is free-standing and has that mean ε, and the sunlight is AM1.5G. The sphere is far smaller than the wavelength, and a value for a range is a mean over photon energy.", "These are the figures of the magnetic order that is given, and can change much with that order. The plasma energy and colour can be far off if the moments are false.", "The lowest plasmon is taken as the first energy at which ε₁ rises through zero with an ε₂ under 2, or under 5 if that zero is sharp.", "The remaining notes are on the crystal's structure and ground state.", "r²SCAN can give a metal moments that are too large, or that the real one lacks, and can choose the wrong order."], "caution": "The crystal's structure or ground state is in some doubt; see the notes after the results.", "values": {"unscreened_plasma_energy_of_free_electrons_eV": 5.93, "least_unscreened_plasma_energy_over_polarisations_eV": 4.82, "polarisation_of_plasmon_and_onset": "across c", "lowest_plasmon_eV": null, "interband_onset_eV": null, "reflectance_percent": {"450 nm": 66, "550 nm": 70, "633 nm": 73, "650 nm": 74}, "permittivity_at_633_nm": {"ε1": -19, "ε2": 24}, "interband_ε2": {"0.5 eV": 138, "0.75 eV": 76, "1 eV": 53, "1.25 eV": 42, "1.5 eV": 37, "2 eV": 23, "3 eV": 13, "5 eV": 5.3}, "plasmonic_quality_−ε1/ε2_at_633_nm": 0.79, "colour_CIELAB": {"L*": 87, "a*": 0, "b*": 3, "C*": 3}, "sunlight_absorbed_by_an_opaque_piece_percent": 25, "daylight_through_a_10_nm_film_percent": 17, "width_of_hyperbolic_range_eV": 0.0, "absorption_of_a_small_sphere_in_water_um2_per_um3": {"400 to 700 nm": 12, "700 to 1350 nm": 2.5}, "mean_interband_ε2_from_800_to_2500_nm": 62}, "structure": {"cell": {"a": 2.717, "c": 18.206}, "sites": [["Ni", "2g", 0, 0, 0.2066], ["Ni", "2g", 0, 0, 0.4022], ["Ir", "1a", 0, 0, 0], ["Pt", "1d", 0.5, 0.5, 0.5], ["Pt", "2h", 0.5, 0.5, 0.1086], ["Pt", "2h", 0.5, 0.5, 0.3042]], "relaxed_in": "r²SCAN", "starting_structure": "a calculated one from the Alexandria database"}, "ground_state": {"method": "r²SCAN", "program": "dft", "energy_above_hull_meV_per_atom": 45, "magnetic_order": "ferromagnetic", "kind_of_order_is_decided_in_this_method": false}, "notes_on_the_results": {"notes": ["The free electrons' plasma energy is 5.93 eV (6.4 across c and 4.8 along c). The plasmon is given for light polarised across c, where the crystal conducts best. That polarisation's ε₁ first rises through zero at 7.32 eV, but with an ε₂ of 4.0 that is too damped to count as a plasmon. With such a loss a zero counts only if its width is under a fifth of its energy, and this one's width is more than that energy. That polarisation has no plasmon up to 24 eV.", "For light polarised across c, the ε₂ of the transitions between bands is already over 1 at 0.3 eV, the lowest energy that is looked at, so no onset is given.", "The absorption of a small sphere of it in water has no strong, clear peak between 0.5 and 5 eV, but rises to 99 μm² per μm³ by 5 eV. The sphere's plasmon needs ε₁ near −3.5 and a small ε₂.", "From 7.33 eV to 7.82 eV, ε₁ is negative for one polarisation and positive for another, and that is the widest of several such stretches. But to count as hyperbolic it has to be larger in size than ε₂ in both, and no such range is 0.05 eV wide. Within that stretch it comes nearest at 7.52 eV, where ε is −0.16 + 4.0i across c and 0.47 + 4.1i along c.", "The remaining notes are on the crystal's structure and ground state.", "The magnetic order is undecided, since the lowest states are too close to rank with confidence."]}, "run_times": {"this_property": ["r²SCAN single point with independent-particle optics (10 atoms, 676 k-points, 338-point k-mesh for the optics, 188 bands, k·p interpolation between the k-points, spin-polarised): 6.5 min on 4 vCPUs (AMD EPYC)."]}}